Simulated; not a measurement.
{"formula": "NaGeNbO5", "space_group": "P2_1/c", "property": "large polarons", "method": {"name": "r²SCAN, by Fröhlich's model and Feynman's solution of it, from the band masses, the Born charges and the vibrations at Γ", "program": "dft", "known_error": "In our tests on six simple semiconductors and halides, the electrons' coupling lay within 20% of the value that follows from measurements in five (listed by Devreese, arXiv:cond-mat/0004497) and was half of it in CuCl (whose measured phonon we took from memory), and holes, edges of d or f bands and compounds of Pb, Bi or Po weren't tested."}, "notes": ["Masses are in electron masses, at the polar phonons' energy from each band edge, and α is the Fröhlich coupling. The model leaves out short-range forces, which can trap a carrier whatever its α.", "The remaining notes are on the crystal's structure and ground state.", "In a wide-gap oxide of Ti, V, Nb, Ta, Mo or W, the gap in r²SCAN is typically 0 to 15% below the measured edge of absorption, by our tests."], "caution": "Some of these results are doubtful; see the notes after them.", "structure": {"cell": {"a": 6.793, "b": 8.91, "c": 7.529, "beta": 115.27}, "sites": [["Na", "4e", 0.2406, 0.0813, 0.2056], ["Ge", "4e", 0.2458, 0.0634, 0.7478], ["Nb", "4e", 0.2596, 0.7389, 0.9797], ["O", "4e", 0.0459, 0.1805, 0.5816], ["O", "4e", 0.1517, 0.5494, 0.3862], ["O", "4e", 0.2533, 0.6784, 0.7475], ["O", "4e", 0.3619, 0.5467, 0.125], ["O", "4e", 0.4367, 0.189, 0.9094]], "relaxed_in": "r²SCAN", "starting_structure": "a measured one from the Crystallography Open Database"}, "values": {"electron_frohlich_coupling": 3.28, "electron_polaron_binding_meV": 260, "electron_polaron_mass_m_e": 3.3, "hole_frohlich_coupling": 5.56, "hole_polaron_binding_meV": null, "hole_polaron_mass_m_e": null, "mean_longitudinal_polar_phonon_meV": 76}, "ground_state": {"method": "r²SCAN", "program": "dft", "energy_above_hull_meV_per_atom": 0, "magnetic_order": "none"}, "notes_on_the_results": {"notes": ["ε∞ is 3.78 and ε₀ is 15.1, and 1/ε∞ − 1/ε₀, as a mean over directions, is 0.198. The longitudinal polar modes that screen most lie between 37 and 111 meV.", "Electrons, at Γ: the conductivity mass is 1.6, and α uses ⟨√m⟩² = 1.4. Summed over the polar modes, α is 3.28, and with a mean phonon of 76 meV the length √(ħ/2mω) is 6.0 Å. The polaron is bound by 260 meV, and its mass is 3.3. So heavy a carrier, with so short a length, may really be a small polaron, which this model doesn't describe.", "Holes, at Γ: the conductivity mass is 4.7, and α uses ⟨√m⟩² = 4.1. Summed over the polar modes, α is 5.56, and with a mean phonon of 75 meV the length √(ħ/2mω) is 3.5 Å. The polaron is bound by 463 meV, and its mass is 26. The polaron's binding and mass count as no value, since so strongly coupled a carrier may well trap itself and hop, which a large polaron's model doesn't describe.", "Each band within 0.12 eV of an edge is calculated out to 0.4 Å⁻¹ from it, and interpolated smoothly between the calculated directions. The conductivity mass is from the carriers' mean squared speed in those bands, by Boltzmann's weights. Their kT is set to two fifths of the phonons' energy, so that a parabolic band's current would be carried at that energy.", "For the coupling and the range of masses, a band is taken as a parabola in each direction, which understates α and the polaron's mass where it flattens further out. Where it doesn't reach the phonons' energy, the parabola is fitted where it comes nearest to that, and is rough. In the coupling, a split-off band counts by its Boltzmann factor at 300 K, or is left out if it's over 0.04 eV away and flat in some direction. A polaron's mass is the conductivity mass times the factor that Feynman's whole solution gives for the ellipsoid that best fits its band."]}, "run_times": {"this_property": ["r²SCAN DFPT Γ-point phonons, permittivity and Born charges with their ground state (32 atoms, 24 k-points, further k-points of its own for the field's response): 70 s on 16 vCPUs (AMD EPYC).", "r²SCAN single point with band energies (32 atoms, 24 k-points, bands at 105 k-points): 17 s on 16 vCPUs (AMD EPYC).", "Together these used 23 vCPU-minutes."]}}